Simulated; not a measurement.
{"formula": "MgPdAs", "space_group": "P4/nmm", "property": "Bader charges", "method": {"name": "r²SCAN, with Bader's analysis of the density", "program": "our DFT code", "known_error": "In our tests on over 100 crystals, our DFT code's and VASP's mean charges of an element differed by 0.01 e in the median, and by about 0.3 e at most, in perchlorates, where our DFT code's match a calculation with all the electrons."}, "notes": ["A Bader charge is not an oxidation state: in a salt it's usually smaller, and in an alloy it also counts how the atoms share the space.", "Our own script averages the atoms' charges, and gives any maximum of the density on a bond between two like atoms of a non-metal or metalloid to those atoms.", "Electrons between the atoms, as in an electride, count as an atom's unless the density has a maximum there."], "caution": "The crystal's structure or ground state is in some doubt; see the notes after the results.", "values": {"mean_charges_e": {"Mg": 1.62, "Pd": -0.59, "As": -1.03}, "mean_basin_volumes_Å3": {"Mg": 6.3, "Pd": 18.9, "As": 27.8}}, "structure": {"origin_choice": 2, "cell": {"a": 4.153, "c": 6.153}, "sites": [["Mg", "2c", 0.25, 0.25, 0.306], ["Pd", "2a", 0.75, 0.25, 0], ["As", "2c", 0.25, 0.25, 0.7385]], "relaxed_in": "r²SCAN", "starting_structure": "a calculated one from the Alexandria database"}, "ground_state": {"method": "r²SCAN", "program": "our DFT code", "energy_above_hull_meV_per_atom": 56, "magnetic_order": "none"}, "notes_on_the_results": {"notes": ["The remaining notes are on the crystal's structure and ground state.", "The crystal lies 56 meV per atom above another structure of this formula, one from our own calculations in space group I4/mmm."]}, "run_times": {"this_property": ["Our DFT code, r²SCAN single point with Bader charges (6 atoms, 810 k-points): 14 s on 4 vCPUs (AMD EPYC)."]}}